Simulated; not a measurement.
{"material": "amorphous Hf₄₇Si₃₁Sr₁₆Al₆ oxide", "family": "amorphous high-κ oxides", "design": {"base": "Hf", "second": "Al", "second_percent": 6, "third": "Sr", "third_percent": 16, "fourth": "Si", "fourth_percent": 31, "nitrogen": 0}, "nominal_atomic_percent": {"Al": 2.14, "Hf": 16.73, "O": 64.41, "Si": 11.03, "Sr": 5.69}, "method": "One cell of this glass, which learned potentials quenched from the melt and DFT then relaxed. One cell's values scatter about the glass's. Springs kept the hot anions from pairing. So fast a quench leaves more disorder than a real glass has, and the composition may really crystallise or unmix. VASP then calculated the cells in r²SCAN+rVV10 at one k-point, without spin. A cell counts as relaxed if no force is over 0.15 eV/Å. A learned potential proposes how the ions follow a strain or a field, and directions in which it slides are pinned. That can leave one cell's modulus a fifth too high. The moduli are Voigt's averages, an upper bound. Neighbours are counted within 1.32 times the cation's usual distance to its three nearest anions, and their means are over the cations. The mean bond length averages each kind of bond's median. The formation energy is from the elements' crystals and molecules, whose runs had their own cutoff and k-meshes, with no correction. The electrons' responses are plain r²SCAN's. The spectrum is of independent electrons on a finer mesh, with the empty bands raised by HSE06's shift. Tauc's line is fitted where α is 30,000 to 200,000 per cm, and no gap is given where it ends well below the cells' lowest transitions. The index is at 633 nm, from ε∞ in a finite field, with that spectrum's dispersion.", "check_against_measurements": {"summary": "Against measurements on dense films and bulk glasses of oxides and oxynitrides, this method's mean error, and its root-mean-square error in a change, were: density 1% low and 5% (45 cases); Young's modulus 18% low and 21% (29 cases); index 1% high and 3% (34 cases); dielectric constant κ 3% low and 37% (76 cases); Tauc gap 13% low and 23% (31 cases, and 1 with no value). Over amorphous materials of all sorts, they were 1% high and 2% for 50 bond lengths, and 1% high and 13% for 53 coordination numbers. No formation energy or thermal conductivity was compared.", "properties": {"density": {"bar": "met", "least_change_taken_as_resolved": "12%"}, "Young's modulus": {"bar": "missed, with an error in a change of 21% (23% among films), against a bar of 11% and 64% for predicting no change", "least_change_taken_as_resolved": "26%"}, "refractive index": {"bar": "missed, with an error in a change of 4.1% among films, against a bar of 3.5% and 19% for predicting no change", "least_change_taken_as_resolved": "7%"}, "dielectric constant κ": {"bar": "missed, with an error in a change of 37% (45% among films), against a bar of 15% and 90% for predicting no change", "least_change_taken_as_resolved": "57%"}, "Tauc gap": {"bar": "missed, with an error in a change of 23%, against a bar of 9% and 39% for predicting no change", "least_change_taken_as_resolved": "26%"}, "mean bond length": {"bar": "missed, with an error in a change of 2.7% among films, against a bar of 2% and 22% for predicting no change", "least_change_taken_as_resolved": "4%"}, "mean coordination number": {"bar": "missed, with an error in a change of 13% (15% among films), against a bar of 10% and 69% for predicting no change", "least_change_taken_as_resolved": "17%"}}}, "atoms_in_the_cell": {"Al": 2, "Hf": 17, "O": 65, "Si": 11, "Sr": 6}, "density_g_per_cm3": 6.074, "youngs_modulus_gpa": 104.233, "mean_coordination": 5.75, "mean_bond_length_angstrom": 2.11, "formation_energy_ev_per_atom": -3.412, "static_dielectric_constant": 11.955, "refractive_index": 1.824, "tauc_gap_ev": 5.7, "bulk_modulus_gpa": 88.927, "shear_modulus_gpa": 39.947, "electronic_dielectric_constant": 3.253, "hse06_gap_between_levels_at_gamma_ev": 5.004, "failures": [], "structure_from_the_learned_potential": {"cubic_cell_side_angstrom": 11.101, "positions_angstrom": {"Al": [[2.487, 3.607, 2.189], [3.742, 11.065, 8.724]], "Hf": [[2.419, 5.948, 0.276], [10.922, 5.071, 8.75], [3.103, 6.086, 4.193], [9.272, 9.438, 8.378], [7.613, 4.283, 9.578], [4.659, 8.961, 10.908], [6.923, 8.818, 2.915], [1.233, 2.117, 0.098], [8.889, 6.728, 6.716], [1.347, 10.03, 6.999], [10.427, 2.249, 3.098], [4.197, 0.323, 2.693], [10.068, 9.748, 4.422], [6.87, 1.172, 4.068], [6.465, 0.878, 9.236], [8.723, 0.834, 6.562], [10.306, 7.465, 10.737]], "O": [[5.477, 2.167, 10.675], [9.562, 6.819, 1.187], [0.302, 8.713, 3.067], [9.399, 2.447, 5.288], [0.687, 3.0, 9.347], [7.537, 0.564, 0.033], [10.146, 10.302, 6.573], [3.002, 1.438, 10.1], [6.012, 8.327, 4.76], [4.799, 1.31, 8.218], [2.791, 7.963, 3.768], [7.786, 3.174, 0.51], [3.533, 6.635, 6.267], [0.678, 5.957, 10.396], [0.331, 9.835, 8.864], [5.956, 1.721, 2.076], [2.603, 10.344, 2.862], [8.336, 1.541, 2.475], [1.177, 9.909, 5.005], [7.906, 10.9, 8.174], [10.658, 0.352, 3.35], [5.138, 5.9, 4.03], [9.63, 7.883, 5.297], [3.539, 3.829, 3.611], [9.935, 1.502, 8.074], [9.647, 5.114, 5.579], [3.863, 5.347, 10.082], [4.409, 3.589, 6.08], [2.795, 9.865, 9.886], [1.096, 2.507, 2.164], [5.927, 10.581, 3.362], [7.024, 6.209, 5.982], [7.381, 2.587, 8.684], [1.355, 6.018, 5.225], [1.56, 5.513, 7.834], [1.44, 1.101, 7.53], [8.773, 9.331, 2.838], [2.272, 3.86, 0.383], [7.427, 6.792, 3.355], [9.525, 4.104, 2.226], [3.428, 1.971, 1.526], [5.279, 7.526, 9.527], [3.373, 7.635, 0.513], [5.945, 5.036, 8.545], [7.932, 8.227, 7.618], [6.036, 8.674, 1.187], [2.242, 5.481, 2.302], [0.706, 8.681, 0.117], [5.274, 10.213, 9.33], [0.055, 3.501, 7.049], [4.459, 10.997, 0.668], [3.286, 10.162, 7.281], [10.273, 2.214, 0.622], [8.378, 10.989, 4.787], [6.222, 3.281, 4.155], [1.377, 8.042, 7.06], [0.808, 0.154, 11.038], [10.162, 7.004, 8.533], [0.3, 3.548, 4.333], [9.558, 4.5, 10.483], [9.152, 9.071, 10.295], [8.811, 4.94, 8.086], [6.462, 5.48, 10.907], [6.907, 1.466, 6.05], [4.503, 1.458, 4.332]], "Si": [[1.749, 9.189, 3.618], [5.344, 5.936, 9.789], [6.375, 6.759, 4.616], [1.217, 9.879, 10.263], [9.416, 3.586, 0.717], [7.274, 1.67, 1.158], [0.288, 2.104, 7.992], [1.943, 6.596, 6.662], [10.421, 3.716, 5.583], [4.62, 3.079, 4.598], [4.173, 1.446, 0.145]], "Sr": [[6.833, 3.834, 6.499], [9.729, 10.621, 1.057], [6.647, 4.831, 2.186], [5.282, 8.494, 7.194], [10.403, 6.356, 3.391], [3.537, 3.451, 8.29]]}}, "structure_relaxed_by_dft": {"cubic_cell_side_angstrom": 11.07, "positions_angstrom": {"Al": [[2.465, 3.612, 2.179], [3.741, 11.06, 8.707]], "Hf": [[2.387, 5.944, 0.28], [10.877, 5.056, 8.732], [3.082, 6.039, 4.193], [9.271, 9.374, 8.34], [7.583, 4.267, 9.557], [4.655, 8.931, 10.877], [6.919, 8.791, 2.909], [1.25, 2.102, 0.106], [8.838, 6.702, 6.701], [1.352, 10.026, 6.979], [10.389, 2.24, 3.1], [4.183, 0.307, 2.702], [10.052, 9.714, 4.405], [6.86, 1.162, 4.047], [6.477, 0.856, 9.198], [8.705, 0.825, 6.547], [10.245, 7.439, 10.717]], "O": [[5.516, 2.133, 10.693], [9.481, 6.766, 1.186], [0.299, 8.659, 3.054], [9.397, 2.43, 5.265], [0.695, 3.003, 9.332], [7.528, 0.55, 0.021], [10.143, 10.284, 6.555], [3.022, 1.421, 10.063], [5.993, 8.319, 4.76], [4.809, 1.338, 8.207], [2.802, 7.922, 3.753], [7.76, 3.169, 0.493], [3.531, 6.604, 6.261], [0.649, 5.944, 10.371], [0.339, 9.819, 8.85], [5.919, 1.699, 2.091], [2.584, 10.3, 2.829], [8.3, 1.544, 2.445], [1.185, 9.861, 4.986], [7.9, 10.852, 8.143], [10.637, 0.344, 3.331], [5.115, 5.897, 4.002], [9.597, 7.866, 5.289], [3.537, 3.835, 3.571], [9.912, 1.501, 8.062], [9.598, 5.096, 5.554], [3.819, 5.355, 10.034], [4.372, 3.612, 6.042], [2.803, 9.825, 9.865], [1.085, 2.502, 2.153], [5.918, 10.541, 3.358], [6.98, 6.181, 5.978], [7.386, 2.576, 8.651], [1.337, 6.01, 5.234], [1.55, 5.506, 7.837], [1.45, 1.118, 7.511], [8.766, 9.312, 2.815], [2.292, 3.856, 0.377], [7.423, 6.779, 3.373], [9.496, 4.081, 2.222], [3.404, 1.954, 1.519], [5.267, 7.511, 9.489], [3.379, 7.608, 0.526], [5.911, 5.006, 8.518], [7.88, 8.21, 7.58], [6.032, 8.631, 1.188], [2.172, 5.473, 2.306], [0.706, 8.629, 0.125], [5.27, 10.197, 9.305], [0.058, 3.505, 7.033], [4.456, 10.946, 0.68], [3.289, 10.166, 7.257], [10.25, 2.202, 0.597], [8.364, 10.956, 4.768], [6.208, 3.274, 4.138], [1.391, 8.038, 7.068], [0.83, 0.145, 11.031], [10.117, 7.019, 8.496], [0.324, 3.547, 4.317], [9.532, 4.488, 10.446], [9.119, 9.059, 10.263], [8.781, 4.937, 8.066], [6.422, 5.463, 10.881], [6.887, 1.459, 6.035], [4.472, 1.458, 4.324]], "Si": [[1.75, 9.139, 3.596], [5.311, 5.919, 9.756], [6.344, 6.749, 4.615], [1.226, 9.836, 10.249], [9.391, 3.57, 0.708], [7.21, 1.674, 1.124], [0.292, 2.114, 7.977], [1.942, 6.587, 6.665], [10.405, 3.717, 5.561], [4.604, 3.077, 4.569], [4.179, 1.428, 0.158]], "Sr": [[6.794, 3.819, 6.493], [9.69, 10.617, 1.033], [6.665, 4.844, 2.182], [5.262, 8.494, 7.167], [10.372, 6.335, 3.378], [3.501, 3.464, 8.246]]}}, "run_times": ["melt and quench on the learned potential PET-MAD-S 1.6 (with VASP's single points, to correct its pressure), 6 runs (96 to 101 atoms): 4,798 to 8,527 s each on 4 vCPUs (AMD EPYC, Intel Xeon).", "r²SCAN+rVV10 relaxation in VASP, 6 runs (96 to 101 atoms): 364 to 1,098 s each on 16 vCPUs (AMD EPYC, Intel Xeon).", "r²SCAN response to a field in VASP, 4 runs (98 to 101 atoms): 1,013 to 2,589 s each on 16 vCPUs (AMD EPYC, Intel Xeon).", "r²SCAN+rVV10 force constants in VASP, 4 runs (98 to 101 atoms): 713 to 1,023 s each on 16 vCPUs (AMD EPYC, Intel Xeon).", "r²SCAN+rVV10 elastic constants in VASP, 6 runs (96 to 101 atoms): 932 to 1,690 s each on 16 vCPUs (AMD EPYC, Intel Xeon).", "HSE06 levels in VASP, 4 runs (98 to 101 atoms): 258 to 290 s each on 16 vCPUs (AMD EPYC, Intel Xeon).", "r²SCAN optical spectrum in VASP, 4 runs (98 to 101 atoms): 534 to 1,189 s each on 16 vCPUs (AMD EPYC)."]}